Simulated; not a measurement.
{"formula": "Cs2CeGdS4", "space_group": "P-3m1", "property": "effective masses", "method": {"name": "r²SCAN+rVV10 without spin–orbit coupling or phonons, as the bare bands' conductivity masses, averaged over each edge's carriers at 300 K", "program": "The DFT code and BoltzTraP2 26.3.1"}, "notes": ["A carrier's mass is the harmonic mean over directions.", "The distance to the next band is the least at one k-point, among the states within 0.1 eV of the edge.", "The masses are averaged over magnetic domains.", "Spin–orbit coupling on its heavy atoms can change the masses markedly.", "The moments are held in their order, which a real crystal may have lost at 300 K. Another order, even of nearly the same energy, can halve or double a heavy mass.", "Values are capped at 50 mₑ. A heavier mass is only rough, and the interpolation's noise can make it far too light.", "The magnetic cell is 4 times as large as the crystal's primitive cell. That folds the bands, so the next band can be the same one, brought from another wavevector.", "The remaining notes are on the crystal's structure and ground state.", "r²SCAN leaves the 4f electron of trivalent Ce at the Fermi level, which can make an insulator a metal. A partly filled 4f shell has several states in r²SCAN, and a calculation can end in one that is up to 0.1 eV per atom above the lowest.", "Beside the open 4f shell of trivalent Ce, Eu or Yb, the gap in r²SCAN+rVV10 usually opens at the 4f levels, and was 4 to 8 times too narrow in our tests on five oxides.", "r²SCAN+rVV10 can choose the wrong magnetic order, or give one to a crystal that really has none."], "caution": "Some of these results are doubtful; see the notes after them.", "values": {"electron_mass_mₑ": 0.64, "electron_masses_by_direction_mₑ": {"in the ab plane": 0.65, "along c": 0.63}, "electron_density_of_states_mass_mₑ": 1.4, "effective_density_of_conduction_states_at_300_K_per_cm3": 4e+19, "distance_to_the_next_conduction_band_of_its_spin_eV": 0.0, "hole_mass_mₑ": "over 50", "hole_masses_by_direction_mₑ": {"in the ab plane": 45, "along c": "over 50"}, "hole_density_of_states_mass_mₑ": 15, "effective_density_of_valence_states_at_300_K_per_cm3": 1.4e+21, "distance_to_the_next_valence_band_of_its_spin_eV": 0.0}, "structure": {"cell": {"a": 4.177, "c": 16.039}, "sites": [["Cs", "2d", "1/3", "2/3", 0.2529], ["Ce", "1a", 0, 0, 0], ["Gd", "1b", 0, 0, 0.5], ["S", "2d", "1/3", "2/3", 0.5905], ["S", "2d", "1/3", "2/3", 0.9038]], "relaxed_in": "r²SCAN+rVV10", "starting_structure": "a calculated one from the Open Quantum Materials Database"}, "ground_state": {"method": "r²SCAN+rVV10", "program": "dft", "energy_above_hull_meV_per_atom": 5, "magnetic_order": "antiferromagnetic", "kind_of_order_is_decided_in_this_method": false}, "notes_on_the_results": {"notes": ["Two bands of one spin meet at the conduction bottom, to within 5 meV.", "Holes: 45.1 mₑ in the ab plane and over 20000 along c, with a harmonic mean of 68. Their density-of-states mass, with all bands and valleys, is 14.5 mₑ. At the edge's own wavevector, the next band of its spin lies 0.07 eV lower. Among the states within 0.1 eV of the edge, that vertical distance falls to zero.", "The gap of these bands, 0.63 eV, is well under HSE06's, 2.76, so their edges may be other states than the real ones, or have other shapes.", "The conduction band may be cerium's 4f, which r²SCAN misplaces.", "The remaining notes are on the crystal's structure and ground state.", "The magnetic order is undecided, since the lowest states are too close to rank with confidence.", "The gap depends on the order: in r²SCAN+rVV10 and on the same k-points, another state, with a net moment of 8.0 μB per formula unit, has a gap that is 0.14 eV narrower."], "on_the_method": {"known_error": "We have no test on magnets or on bands as narrow as its holes', whose masses depend strongly on the functional, and whose real carriers often hop as small polarons."}}, "run_times": {"this_property": ["r²SCAN+rVV10 single point with band energies, 7 runs (32 atoms, 72 k-points, spin-polarised): from 1.8 min (bands at 1 k-point) to 12 min (bands at 320 k-points) on 16 vCPUs, summing to 52 min.", "BoltzTraP2, band interpolation and Boltzmann transport (32 atoms, 22 bands, 576 irreducible k-points): 19 s on 4 vCPUs (AMD EPYC).", "Together these used 14 vCPU-hours."]}}